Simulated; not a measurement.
{"formula": "MnO2", "space_group": "P4_2/mnm", "property": "lattice thermal conductivity", "of": {"temperature_K": 300}, "method": {"name": "the phonons' Boltzmann equation with three-phonon, four-phonon and isotope scattering but none by spins, and wave-like tunnelling between branches, on forces from r²SCAN+U", "program": "The DFT code, phono3py 4.13 and FourPhonon 1.3, with our own scripts for the force constants and the isotopes' scattering", "known_error": "In our test of r²SCAN near 300 K on 44 crystals that are bonded in three dimensions, it lay typically 13% above single crystals' measured values and 50% above polycrystals', and one in ten was off by a factor of 2. None of those was a metal or a magnet, or held hydrogen. Our tests used an earlier version of our scripts."}, "notes": ["The conductivity is a mean over directions, for the perfect lattice as it is at 0 K, whether or not that survives to this temperature.", "The force constants were fitted to the forces in 108 randomly displaced supercells, with Born charges found by perturbation theory with PBEsol+U, on the crystal as relaxed in that, with a U of 3.9 eV on Mn.", "The forces are those of the antiferromagnetic state that was calculated, at 0 K. Heat that the spins carry is left out, and so is their scattering of phonons. That scattering would lower the lattice's part, above all where the spins are disordered. In our test at 300 K, MnF₂, MnO and MnTe, and NiO and Fe₂O₃ with a U, came out at 0.7 to 1.4 times their measured conductivities, but Cr₂O₃ at 3.4 times.", "The strongest bonds set the cubic forces' share, which says little of a loosely held atom.", "The carriers' medians are weighted by the heat that each mode carries, and that of the free path needn't be the product of the other two. These medians follow whichever modes still carry the heat, so more scattering can raise them.", "Branches are counted from the lowest at each wavevector.", "The phonons' mesh has 2,057 wavevectors, and a listed mode's share of the heat is that of all its equivalent wavevectors together. The modes nearest Γ also stand for the longer waves that the mesh misses, so their shares, and those of the lowest frequencies, depend on the mesh.", "The grains' walls are taken to scatter every phonon. The values by axis within one grain include tunnelling.", "The heat capacity and the diffusivity too are the vibrations' alone.", "Wavevectors q are in the reciprocal axes of the conventional cell.", "The remaining notes are on the crystal's structure and ground state.", "In our tests on oxides, the gap in r²SCAN with a U missed measured ones by 0.5 eV on average, and was about as often too wide as too narrow.", "r²SCAN+U can choose the wrong magnetic order, or give one to a crystal that really has none."], "values": {"conductivity_W_per_m_K": 63, "conductivity_by_axis_W_per_m_K": {"a": 48, "b": 48, "c": 94}, "isotopically_pure_conductivity_W_per_m_K": 63, "conductivity_in_100_nm_grains_W_per_m_K": 34, "conductivity_by_axis_within_one_100_nm_grain_W_per_m_K": {"a": 26, "b": 26, "c": 50}, "frequency_below_which_heat_is_carried_in_100_nm_grains_cm-1": {"50%": 199, "90%": 354}, "percent_of_heat_by_the_lowest_three_branches_in_100_nm_grains": 58, "lattice_thermal_diffusivity_mm2_per_s": 21, "isochoric_heat_capacity_MJ_per_m3_K": 3.08, "heat_carriers": {"median_free_path_nm": 72, "median_speed_km_per_s": 4.9, "median_lifetime_ps": 14, "percent_of_heat_capacity_that_carries_half_the_heat": 2.8}, "frequency_below_which_heat_is_carried_cm-1": {"50%": 152, "90%": 314}, "percent_of_heat_by_frequency_cm-1": {"0 to 50": 9, "50 to 100": 22, "100 to 150": 18, "150 to 200": 18, "200 to 250": 13, "250 to 300": 9, "300 to 350": 5, "350 to 400": 3, "over 400": 3}, "percent_of_heat_by_branch": {"1": 33, "2": 19, "3": 18, "4": 12, "5": 5, "6": 2, "7 to 18": 9}, "modes_that_carry_the_most_heat": [{"branch": 3, "at": "q = (0, 0, 1/17)", "equivalent_wavevectors": 2, "frequency_cm-1": 68, "speed_km_per_s": 9.9, "lifetime_ps": 160, "percent_of_heat": 3.4}, {"branch": 3, "at": "q = (1/11, 0, 1/17)", "equivalent_wavevectors": 8, "frequency_cm-1": 90, "speed_km_per_s": 9.3, "lifetime_ps": 43, "percent_of_heat": 2.8}, {"branch": 1, "at": "q = (1/11, 0, 0)", "equivalent_wavevectors": 4, "frequency_cm-1": 38, "speed_km_per_s": 5.5, "lifetime_ps": 180, "percent_of_heat": 2.4}, {"branch": 1, "at": "q = (1/11, 0, 1/17)", "equivalent_wavevectors": 8, "frequency_cm-1": 47, "speed_km_per_s": 4.8, "lifetime_ps": 110, "percent_of_heat": 1.9}, {"branch": 3, "at": "q = (1/11, 0, 0)", "equivalent_wavevectors": 4, "frequency_cm-1": 52, "speed_km_per_s": 7.5, "lifetime_ps": 63, "percent_of_heat": 1.5}, {"branch": 1, "at": "q = (1/11, 1/11, 1/17)", "equivalent_wavevectors": 8, "frequency_cm-1": 45, "speed_km_per_s": 5.0, "lifetime_ps": 72, "percent_of_heat": 1.3}, {"branch": 1, "at": "q = (0, 0, 1/17)", "equivalent_wavevectors": 2, "frequency_cm-1": 37, "speed_km_per_s": 5.5, "lifetime_ps": 200, "percent_of_heat": 1.3}, {"branch": 2, "at": "q = (0, 0, 1/17)", "equivalent_wavevectors": 2, "frequency_cm-1": 37, "speed_km_per_s": 5.5, "lifetime_ps": 200, "percent_of_heat": 1.3}], "heat_capacity_weighted_anharmonic_linewidth_percent_of_frequency": 0.6, "cubic_forces_at_classical_thermal_displacements_percent_of_harmonic": 12, "four_phonon_percent_of_heat_carrying_phonons_scattering": 4, "tunnelling_percent_of_conductivity": 0}, "measured": ["Measured on MnO2 (phase not stated): thermal conductivity 7.234 W/(m K) (298 K).", "Measured on MnO2 (α, I4/m): thermal conductivity 0.65 W/(m K) (300 K, n-type, hydrothermally synthesized sample)."], "structure": {"cell": {"a": 4.387, "c": 2.879}, "sites": [["Mn", "2a", 0, 0, 0], ["O", "4f", 0.3052, 0.3052, 0]], "relaxed_in": "r²SCAN+U (U = 1.7 eV on Mn)", "starting_structure": "a calculated one from the Materials Project"}, "ground_state": {"method": "r²SCAN+U", "program": "dft", "energy_above_hull_meV_per_atom": 0, "magnetic_order": "antiferromagnetic"}, "notes_on_the_results": {"notes": ["The Born charges and ε∞ were averaged over the lattice's symmetry, which moved the charges by up to 2% of the largest one.", "The isotopes' scattering is by Tamura's formula, with each atom's density of modes from our own sum over 55,555 wavevectors, in place of phono3py's widths.", "The conductivity would be 4% higher without four-phonon scattering, and 3% lower in the relaxation-time approximation.", "Our own correction for the longest sound waves, which phono3py's mesh samples poorly, gives 8% of the conductivity.", "By the fitted force constants, the lowest optical mode at Γ is 124 cm⁻¹, moving the atoms mostly perpendicular to c, with 100% of its kinetic energy on O; and the lowest mode of the waves that double the cell, at M, is 156 cm⁻¹, moving the atoms mostly perpendicular to c, with 74% of its kinetic energy on Mn and 26% on O. A mode can be low because its atoms are heavy, so these shares needn't show which atom is held most loosely.", "A separate calculation of its harmonic spectrum, by frozen waves, found no imaginary mode at its own wavevectors.", "The remaining notes are on the crystal's structure and ground state.", "The crystal's relaxation began in space group Pnnm with 6 atoms in the primitive cell, and ended within 0.03 Å of the higher symmetry of space group P4_2/mnm."]}, "run_times": {"this_property": ["Drawing of randomly displaced supercells: 1 s on 4 vCPUs (AMD EPYC).", "r²SCAN+U single point, 72 runs (spin-polarised): from 9 s (24 atoms, 32 k-points) to 27 s (30 atoms, 4×4×4 k-mesh) on 16 vCPUs (AMD EPYC), summing to 16 min.", "r²SCAN+U single point, 40 runs (spin-polarised): from 21 s (18 atoms, 36 k-points) to 30 s (24 atoms, 3×3×3 k-mesh) on 4 vCPUs (AMD EPYC), summing to 17 min.", "PBEsol+U single point, 13 runs (6 atoms, spin-polarised): from 4 s (90 k-points, light settings) to 18 s (720 k-points) on 4 vCPUs (AMD EPYC), summing to 1.8 min.", "PBEsol+U search for the lowest filling of the orbitals, 2 runs (6 atoms, 54 k-points, spin-polarised, light settings): 3 s each on 4 vCPUs (AMD EPYC).", "PBEsol+U relaxation (6 atoms, 320 k-points, spin-polarised, 11 steps): 36 s on 4 vCPUs (AMD EPYC).", "PBEsol+U relaxation (6 atoms, 648 k-points, spin-polarised, 8 steps): 17 s on 16 vCPUs (AMD EPYC).", "PBEsol+U single point with band energies (6 atoms, 648 k-points, bands at 569 k-points, spin-polarised): 9 s on 16 vCPUs (AMD EPYC).", "PBEsol+U single point with band energies, 2 runs (6 atoms, 648 k-points, bands at 5 k-points, spin-polarised): 14 to 15 s each on 4 vCPUs (AMD EPYC).", "PBEsol+U DFPT permittivity and Born charges with their ground state (6 atoms, 648 k-points, 2,352-point k-mesh for the density and further k-points of its own for the field's response, spin-polarised): 89 s on 16 vCPUs (AMD EPYC).", "phono3py and FourPhonon, phonon Boltzmann transport with three-phonon scattering and randomly sampled four-phonon processes, after a fit of force constants to given forces (6 atoms, 2,057 three-phonon q-points): 4.0 min on 16 vCPUs (Intel Xeon).", "Together these used 7.1 vCPU-hours."]}}